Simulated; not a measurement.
{"formula": "NaZr2VF11", "space_group": "C2/m", "property": "band gap and magnetic moments under pressure", "method": {"name": "r²SCAN+U (U = 1 eV on V), from cells of slightly less and more volume with the shape and atoms relaxed, at 0 K", "program": "dft", "known_error": "In our tests of r²SCAN on nine mostly stiff crystals without moments, the gap's dE/d ln V was on average 1.0 eV from the measured one and its dE/dP 7 meV per GPa, though a soft crystal's error per GPa can be many times that, and those tests say nothing of a magnet's slopes."}, "notes": ["The remaining notes are on the crystal's structure and ground state.", "In our tests on five chlorides and bromides, the gap in r²SCAN with a U was up to 1.5 eV too narrow. We have tested no fluoride, whose gap may be several eV too narrow.", "r²SCAN+U can choose the wrong magnetic order, or give one to a crystal that really has none."], "caution": "Some of these results are doubtful; see the notes after them.", "structure": {"cell": {"a": 9.19, "b": 6.764, "c": 7.808, "beta": 116.34}, "sites": [["Na", "2a", 0, 0, 0], ["Zr", "4i", 0.4966, 0, 0.7662], ["V", "2c", 0, 0, 0.5], ["F", "2d", 0, 0.5, 0.5], ["F", "4g", 0, 0.329, 0], ["F", "4i", 0.2511, 0, 0.6479], ["F", "4i", 0.2658, 0, 0.1068], ["F", "8j", 0.0125, 0.2064, 0.3077]], "relaxed_in": "r²SCAN+U (U = 1 eV on V)", "starting_structure": "a calculated one from the Materials Project"}, "values": {"gap_slope_with_pressure_meV_per_GPa": -44.3, "gap_slope_with_log_volume_eV": 3.23, "least_direct_gap_slope_with_log_volume_eV": 3.18, "log_moment_slope_with_log_volume": 0.05, "hydrostatic_bulk_modulus_GPa": 72.8}, "ground_state": {"method": "r²SCAN+U", "program": "dft", "energy_above_hull_meV_per_atom": 0, "band_gap_eV": 2.14, "magnetic_order": "antiferromagnetic"}, "notes_on_the_results": {"notes": ["With 2% less and more volume (steps of 0.02 in ln V), and the shape and atoms relaxed, in the same magnetic order, the pressure changes by +1.53 and −1.38 GPa, which is a bulk modulus of 72.8 GPa. Each 1% of volume changes a by 0.28%, b by 0.40% and c by 0.22%, and the angles too.", "The r²SCAN+U gap changes by −62 meV when squeezed and by +67 meV when stretched, so dE/d ln V is 3.23 eV and dE/dP is −44.3 meV per GPa.", "The least direct gap changes by −61 meV when squeezed and by +67 meV when stretched, so its dE/d ln V is 3.18 eV and its dE/dP is −43.7 meV per GPa.", "The integral of the spin density's size, which is 0.20 μB per atom, changes by −0.11% when squeezed and by +0.11% when stretched, so d ln m/d ln V is 0.05.", "Its elastic constants give a hydrostatic bulk modulus of 66.6 GPa instead, so the modulus and any slopes are rough."]}, "run_times": {"this_property": ["r²SCAN+U relaxation in a fixed cell, 7 runs (30 atoms, 100 k-points, spin-polarised): from 47 s (2 steps) to 1.7 min (5 steps) on 16 vCPUs (AMD EPYC), summing to 9.4 min.", "r²SCAN+U single point with band energies, 3 runs (30 atoms, 100 k-points, bands at 44 k-points, spin-polarised): 33 to 40 s each on 16 vCPUs (AMD EPYC), summing to 1.8 min.", "Together these used 3.0 vCPU-hours."]}}